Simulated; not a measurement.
{"formula": "Tl2AuCl4", "space_group": "P4/mmm", "property": "refractive index and optical absorption", "method": {"name": "r²SCAN+rVV10 by independent particles, moved to HSE06's gap, without excitons, local fields, phonons or spin–orbit coupling", "program": "dft", "known_error": "We have no test on magnets, and in our tests on 54 other crystals with direct gaps over 1.2 eV, it missed the refractive index measured below the gap by 3% on average."}, "notes": ["The onsets share the error of HSE06's gap. We have no test on such magnets, and in our tests on 44 magnetic insulators of 3d metals HSE06 missed the measured gap by 0.7 eV on average.", "The remaining notes are on the crystal's structure and ground state.", "Without a U, the gap in r²SCAN+rVV10 of a compound with moments on an open d shell can be several times too narrow.", "r²SCAN+rVV10 can choose the wrong magnetic order, or give one to a crystal that really has none."], "caution": "Some of these results are doubtful; see the notes after them.", "structure": {"cell": {"a": 7.233, "c": 4.031}, "sites": [["Tl", "2e", 0, 0.5, 0.5], ["Au", "1a", 0, 0, 0], ["Cl", "4j", 0.2379, 0.2379, 0]], "relaxed_in": "r²SCAN+rVV10", "starting_structure": "a calculated one from the Alexandria database"}, "values": {"refractive_index_at_long_wavelengths": 2.14, "electronic_permittivity": 4.59, "refractive_index_at_589_nm": 1.51, "refractive_index_at_589_nm_by_polarisation": {"across c": 1.25, "along c": 1.93}, "birefringence_at_long_wavelengths": 0.329, "birefringence_at_589_nm": 0.685, "abbe_number": null, "onset_of_direct_absorption_at_1_per_μm_eV": 1.79, "onset_above_band_gap_eV": 0.04, "onset_of_direct_absorption_at_10_per_μm_eV": 1.79, "direct_absorption_at_589_nm_per_μm": 0.18, "efficiency_of_an_ideal_solar_cell_0.5_μm_thick_by_direct_absorption_percent": 10.5}, "ground_state": {"method": "r²SCAN+rVV10", "program": "dft", "energy_above_hull_meV_per_atom": 58, "magnetic_order": "antiferromagnetic"}, "notes_on_the_results": {"notes": ["Every transition is moved up by 0.96 eV, which makes the least direct gap 1.79 eV, as in HSE06. The band gap in HSE06 is 1.75 eV, and without phonons nothing is absorbed between the two.", "The transition across r²SCAN+rVV10's least direct gap is weak: its Kane energy 2|p|²/m is 0.28 eV, as a mean over polarisations (0.41 across c and 0.01 along c). No transition at that point up to 3.0 eV higher has a mean Kane energy of 1 eV. But absorption is strong just above that gap, so the transition across the least direct gap doesn't describe the edge.", "Up to 9 eV, the mean ε₂, smoothed by 0.1 eV, has 5 peaks, of which the lowest in energy and the most prominent are 1.7 at 4.2 eV, 5.0 at 5.3 eV, 6.8 at 6.6 eV and 5.5 at 8.1 eV.", "Light of 589 nm lies above the direct gap, so the index there is the real part of a complex one, which we haven't tested and which can change fast with the wavelength. The mean index rises by 0.8117 from 656 to 486 nm, for an Abbe number of 0.6, which doesn't count, since the crystal absorbs at or near those wavelengths.", "Sunlight (AM1.5G) offers 21.2 mA/cm² above the band gap of 1.75 eV, of which a film 500 nm thick on a mirror, with no reflection at its front, absorbs 8.1. With only the radiative loss of a perfect absorber with that gap, a film's efficiency would be 10.5%. That is as uncertain as the absorption near the edge.", "The shift exceeds the gap that it corrects, so the strength of the absorption near the edge is uncertain. Where that absorption is strong, the index is uncertain too, even at long wavelengths. In a magnet one shift for all transitions is crude, and those within an ion's own shell, which colour many such crystals, are missing. If p, d or f levels of Tl and Au form a band edge, spin–orbit coupling mixes them, which can brighten a weak or forbidden transition, though not one that parity forbids."]}, "run_times": {"this_property": ["HSE06 single point with band energies (14 atoms, 3×3×3 k-mesh, bands at 5 k-points, spin-polarised): 59 s on 16 vCPUs (Intel Xeon).", "r²SCAN+rVV10 single point with independent-particle optics (14 atoms, 96 k-points, 48-point k-mesh for the optics, 147 bands, k·p interpolation between the k-points, spin-polarised): 84 s on 16 vCPUs (Intel Xeon).", "r²SCAN+rVV10 single point with independent-particle optics (14 atoms, 96 k-points, 1 k-point for the optics, 23 empty bands, spin-polarised): 26 s on 16 vCPUs (Intel Xeon).", "Together these used 45 vCPU-minutes."]}}